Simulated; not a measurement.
{"formula": "Sr3AuZn3", "space_group": "C2/m", "property": "electric field gradients and quadrupole couplings", "method": {"name": "r²SCAN", "program": "dft", "known_error": "These runs use's own PAW data, which differ from the ground state's."}, "notes": ["The gradients are for atoms at rest. Vzz is the tensor's principal value of largest size. A coupling is the size of eQVzz/h, for the isotope's tabulated quadrupole moment Q (Stone, IAEA, INDC(NDS)-0833, 2021). A site's number counts its element's sites in the structure's order.", "Spin–orbit coupling is left out, which can move the gradients at and beside Au. In our tests it moved some heavy elements' by next to nothing, and Bi's in Bi₂Se₃ by over half."], "values": {"sites": {"Sr1": {"Vzz_1e21_V_per_m2": 2.81, "asymmetry": 0.64, "isotope": "87Sr", "quadrupole_coupling_size_MHz": 20.8, "highest_NQR_line_MHz": 3.34}, "Sr2": {"Vzz_1e21_V_per_m2": -2.01, "asymmetry": 0.78, "isotope": "87Sr", "quadrupole_coupling_size_MHz": 14.8, "highest_NQR_line_MHz": 2.34}, "Sr3": {"Vzz_1e21_V_per_m2": -2.84, "asymmetry": 0.68, "isotope": "87Sr", "quadrupole_coupling_size_MHz": 21.0, "highest_NQR_line_MHz": 3.36}, "Au": {"Vzz_1e21_V_per_m2": 23.8, "asymmetry": 0.15, "Vzz_axis": "at 89° to its shortest bond (to Zn)", "isotope": "197Au", "quadrupole_coupling_size_MHz": 315, "highest_NQR_line_MHz": 158}, "Zn1": {"Vzz_1e21_V_per_m2": 6.98, "asymmetry": 0.16, "isotope": "67Zn", "quadrupole_coupling_size_MHz": 20.6, "highest_NQR_line_MHz": 6.14}, "Zn2": {"Vzz_1e21_V_per_m2": -5.27, "asymmetry": 0.79, "isotope": "67Zn", "quadrupole_coupling_size_MHz": 15.5, "highest_NQR_line_MHz": 4.25}, "Zn3": {"Vzz_1e21_V_per_m2": -4.58, "asymmetry": 0.8, "isotope": "67Zn", "quadrupole_coupling_size_MHz": 13.5, "highest_NQR_line_MHz": 3.7}}}, "structure": {"cell": {"a": 11.672, "b": 4.51, "c": 16.116, "beta": 109.71}, "sites": [["Sr", "4i", 0.0418, 0, 0.2703], ["Sr", "4i", 0.1777, 0, 0.5758], ["Sr", "4i", 0.3177, 0, 0.9002], ["Au", "4i", 0.3991, 0, 0.1247], ["Zn", "4i", 0.0527, 0, 0.9424], ["Zn", "4i", 0.3381, 0, 0.2701], ["Zn", "4i", 0.4792, 0, 0.5771]], "relaxed_in": "r²SCAN", "starting_structure": "a calculated one from the Alexandria database"}, "ground_state": {"method": "r²SCAN", "program": "dft", "energy_above_hull_meV_per_atom": 30, "magnetic_order": "none"}, "notes_on_the_results": {"notes": ["By Löwdin's projections in the DFT code, Au's d orbitals hold 9.72 electrons, and dxy + dx²−y² − (dxz + dyz)/2 − dz² is −0.01, with z along the axis of Vzz. These counts move charge from anions to cations, so they compare only between sites with like neighbours, and to about 0.03 electron. A positive imbalance makes Vzz more positive, but uneven p orbitals, which aren't counted, often outweigh it.", "The gradient at Au is less sure than the known error says. Those of linear gold(I) were 11 to 38% too small, and those of square-planar gold(III) up to 1.9 mm/s off, most of all where the measured one is near zero.", "At Sr1, Sr2, Sr3, Zn1, Zn2 and Zn3, a coarser mesh of k-points may change the gradient by up to a quarter, or by 0.04 × 10²¹ V/m² where it is small."]}, "run_times": {"this_property": ["r²SCAN single point with electric field gradients (14 atoms, 540 k-points): 37 s on 16 vCPUs (Intel Xeon).", "r²SCAN single point with electric field gradients on a coarser k-mesh as a check (14 atoms, 225 k-points): 92 s on 4 vCPUs (Intel Xeon).", "r²SCAN single point (14 atoms, 225 k-points): 33 s on 16 vCPUs (AMD EPYC).", "Together these used 25 vCPU-minutes."]}}